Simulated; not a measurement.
{"step": "Ir(C2H4)2(acac)* → Ir(C2H4)(acac)* + C2H4*", "covered_by": "NH*, 9 in the cell, or 5.6 a nm²", "abbreviations": {"acac": "acetylacetonate, C5H7O2"}, "face": "Ir(111)", "about": "Part of a network of reactions for the thermal atomic layer deposition of Ir on itself. The slab was cut from the crystal at rev-vdW-DF2's lattice (a = 3.859 Å), and is 11.1 Å thick, with its lowest 67% of atoms held. In rev-vdW-DF2's tests of this slab with Cl, CO and an adatom, a finer k-mesh than the energies' moved an energy of adsorption by up to 0.02 eV (1.0%), a wider cell (where the site was the same) by 0.05 eV (2.3%), and more held layers by 0.06 eV (2.9%), where the percentages are of those energies' mean size.", "method": "Plane-wave PAW DFT in our DFT code. rev-vdW-DF2 made the structures and vibrations, from starts that learned potentials proposed, and r²SCAN+rVV10, optB88-vdW and RPBE are single points on those structures. optB88-vdW is close kin to rev-vdW-DF2, so their agreement shows little. RPBE has no dispersion, so it binds large fragments too weakly, to the slab and to each other. A star marks what is adsorbed. Energies are electronic, with no zero-point energy unless they say so. PET-MAD ran with D3 dispersion. The slab is Ir150, with its lowest 100 atoms held, in a cell of 1.61 nm² by 30 Å, with a dipole correction. Its k-mesh is 2×2 shifted for structures and 3×3 shifted for energies, which are extrapolated from a Gaussian smearing of 0.2 eV. Each energy had a search for lower electronic states. rev-vdW-DF2's also tested for a magnet, and the other methods have spin only where it found one. In a bond or a structure the slab's atoms are marked (s) and the layer's (l), and z is from the slab's highest atom under the layer alone. Atoms count as bonded within 1.22 times the sum of their covalent radii plus 0.1 Å, and hollows of different stacking aren't told apart. Wavenumbers are with the slab held still, so by the reduced mass the stretch of a bond to one of its atoms is too low, by up to about half where that atom is much the lighter. The layer is held still too, so the stretch of a heavy atom's bond to one of its light atoms can be several times too low. The layer's copies are spectators, and whatever the equation names is added to them. Every structure has that same count, which stay whole on the slab but are arranged anew, and its energy is taken against the layer alone, as its own search arranged it, which needn't be the lowest way. What is added can squeeze the spectators into the rest of a small cell, which can cost more than on a wide face at this coverage. Only a metal atom that is added, bare or in a complex, may bond to spectators, and not if one of its ligands is their like. Any other bond to one counts as another species, and so as another step. Whether such a layer would form, or last at a process's temperature, isn't tested here. Each reactant and product is at its lowest found, in a cell of its own with the whole layer. But Ir(C2H4)2(acac)* was sought by landing the free molecule, so a lower form may lie behind a barrier. A path may pass through such a form, and the values still count from the given one.", "the_layer_alone_in_rev-vdW-DF2": {"copies_by_their_bonds": {"N to 3 Ir": 9}}, "search": "The learned potential PET-MAD began 32 scans, tried tops in 80 further arrangements of the spectators, and refined the lowest. DFT tried 3 of its lowest paths, and a lower one may exist. Moves between sites, of the spectators too, are taken to be faster than the step.", "known_errors": ["Against 15 barriers of small molecules on Ru, Rh, Ir and NiAl, derived from measurements (three are those of functionals that match molecular beams, one of them RPBE), the mean absolute error was 0.41 eV (46% of the mean size) in rev-vdW-DF2, 0.50 (55%) in r²SCAN+rVV10, 0.35 (39%) in optB88-vdW and 0.16 (18%) in RPBE. On average rev-vdW-DF2 put the 7 from the gas 0.56 eV (77%) too low, the 5 splittings on the surface 0.29 eV (31%) too low and the 3 recombinations 0.28 eV (22%) too high. In rev-vdW-DF2, 29 differences between them of over 0.2 eV (0.87 on average) were 58% off, and 86% had the right sign. So rev-vdW-DF2 missed our pass mark (0.2 eV and 25%, with differences under 50% off and 85% right in sign). RPBE met it. Trends between faces are barely tested. No measured case had a halogen, a precursor or a large ligand, or was on Mo or a silicide.", "In all 26 whole reactions that were checked against tabulated enthalpies (of metal halides, carbonyls and RuO₄), all four methods put the way from the gaseous precursor to the film too far uphill, by a mean 1.6 to 1.9 eV a molecule (47% to 57% of the mean size). Their spread doesn't show this error, and how it's shared among the steps is unknown.", "That check is of clean faces. Among spectators only two values were checked, water's binding among O on Ru and CO's barrier to burning among O on Rh (with 0.44 of a layer, against the measured 0.5), and the mean absolute error was 0.18 eV (20% of the mean size) in rev-vdW-DF2, 0.33 (37%) in r²SCAN+rVV10, 0.18 (21%) in optB88-vdW and 0.27 (30%) in RPBE. These are too few for a pass.", "A lower arrangement may exist. A fragment that is no step's reactant has seldom had such a start.", "Of 161 random states and tops on covered faces, a search twice as long from another seed found one lower by over 0.1 eV for 29 (18%), by 1.12 eV at most, and only a higher one for 25. It found one for 1 of the 2 that had none.", "In 14 random cases with no spin in the narrower cells, VASP's r²SCAN+rVV10 gave the saddles' heights over their two ends within 0.008 eV of this program's on average (1.0% of their mean size), and 0.04 eV at worst."], "outcome": "The top is a saddle that was converged on DFT's forces, with a negative curvature along its mode. DFT relaxations from its two sides gave the structures before and after it. Those could stop at 0.05 eV/Å, so either may be a shelf and no true minimum.", "top_above_the_reactants_eV": {"covered": {"rev-vdW-DF2": 1.05, "r²SCAN+rVV10": 1.17, "optB88-vdW": 0.98, "RPBE": 0.79, "range": "0.38 eV, 38% of their mean size (0.19 eV without RPBE)"}, "clean": {"rev-vdW-DF2": 0.41, "r²SCAN+rVV10": 0.39, "optB88-vdW": 0.46, "RPBE": 0.54}}, "top_above_the_free_molecule_eV": {"covered": {"rev-vdW-DF2": -0.31, "r²SCAN+rVV10": -0.87, "optB88-vdW": -0.43, "RPBE": 2.65, "range": "3.52 eV, 331% of their mean size (0.56 eV without RPBE)", "signs": "differ, but only by RPBE's"}, "clean": {"rev-vdW-DF2": -2.07, "r²SCAN+rVV10": -2.67, "optB88-vdW": -2.02, "RPBE": 0.87}}, "rise_of_the_top_from_the_clean_face_eV": {"rev-vdW-DF2": 1.76, "r²SCAN+rVV10": 1.8, "optB88-vdW": 1.59, "RPBE": 1.79, "range": "0.21 eV, 12% of their mean size (0.21 eV without RPBE)", "signs": "agree"}, "rates": {"about": "By transition-state theory, at kT/h over the highest in free energy of the top and the two sides, with no tunnelling, diffusion or count of equivalent paths. Where two fragments meet, a constant is per site, and is to be multiplied by both coverages. The adsorbate's atoms vibrate harmonically on a rigid slab, with imaginary modes and those under 50 cm⁻¹ raised to that, which understates the entropy of what is loosely bound. They leave out the layer's own vibrations and the entropy of its arrangements. The products apart have no energy here, so no rise to them is counted.", "°C": [200, 300, 400], "forward": {"rev-vdW-DF2_zero_point_change_to_the_top_eV": -0.11, "rev-vdW-DF2_prefactor_over_the_top_at_300_°C_per_s": "1.7e+14", "log10_rate_constant_per_s": {"rev-vdW-DF2": [4.1, 6.0, 7.3], "r²SCAN+rVV10": [2.8, 4.9, 6.4], "optB88-vdW": [4.8, 6.5, 7.8], "RPBE": [6.8, 8.2, 9.2], "range": [4.0, 3.3, 2.8], "range_without_RPBE": [2.0, 1.6, 1.4]}}, "from_the_gas": {"about": "Of an ideal gas that is trapped at every collision, and then either leaves or takes this step, on 15 sites a nm². It assumes a free way to where the path begins, which may be a ready hole in the layer, so the real chance may be orders of magnitude lower.", "collisions_per_site_and_s_at_10_Pa": [4300.0, 3900.0, 3600.0], "log10_chance_per_collision_if_the_way_in_is_free": {"rev-vdW-DF2": [-2.6, -3.2, -3.6], "r²SCAN+rVV10": [0.0, 0.0, -0.1], "optB88-vdW": [-1.4, -2.2, -2.7], "RPBE": [-34.2, -29.3, -25.8], "range": [34.2, 29.3, 25.7], "range_without_RPBE": [2.6, 3.2, 3.5]}}}, "in_rev-vdW-DF2": {"apart": {"Ir(C2H4)2(acac)*": "Ir to 2 Ir; C to 1 Ir (×2); O to 1 Ir"}, "along_the_path": {"before": {"eV_against_the_top_on_the_structures_mesh": -0.76, "parting_Ir1–C5_Å": 2.13, "bonded": "Ir to 2 Ir; C to 1 Ir (×2); O to 1 Ir"}, "top": {"eV_against_the_top_on_the_structures_mesh": 0.0, "parting_Ir1–C5_Å": 3.08, "bonded": "Ir to 3 Ir; C to 1 Ir (×2); O to 1 Ir"}, "after": {"eV_against_the_top_on_the_structures_mesh": -0.26, "parting_Ir1–C5_Å": 4.23, "bonded": "Ir to 3 Ir; C to 1 Ir (×2); O to 1 Ir"}}, "at_the_top": {"bonds_to_the_slab_Å": {"Ir1–Ir(s)": [2.68, 2.7, 2.93], "C18–Ir(s)": [2.17], "O19–Ir(s)": [2.09], "C20–Ir(s)": [2.21]}, "own_bonds_Å": {"C2–C5": 1.34, "Ir1–C8": 2.09, "Ir1–C11": 2.12, "C8–C11": 1.43, "C14–C18": 1.52, "Ir1–O19": 2.14, "C18–O19": 1.43, "C18–C20": 1.51, "C20–C22": 1.45, "C22–C23": 1.51, "Ir1–O27": 2.11, "C22–O27": 1.27}, "bader_charge_e": -0.44, "bader_charges_e": {"Ir1": 0.62, "C2": -0.05, "C5": -0.05, "C8": -0.09, "C11": -0.1, "C14": 0.03, "C18": 0.38, "O19": -0.96, "C20": -0.11, "C22": 0.76, "C23": -0.01, "O27": -1.08}, "work_function_eV": {"the_layer_alone": 3.59, "with_it": 3.45}, "wavenumbers_cm-1": "65i 70 76 85 93 95 99 104 112 117 132 151 178 187 194 200 211 245 251 275 285 301 384 423 440 447 513 531 564 617 677 757 771 793 801 841 860 915 917 941 942 957 981 983 998 1006 1011 1053 1135 1170 1177 1183 1188 1315 1321 1323 1350 1395 1401 1407 1414 1417 1422 1451 1471 1599 2891 2905 2909 2956 2969 2972 2975 3004 3009 3031 3032 3050 3053 3089 3140", "to_the_nearest_spectators_Å": ["H25–H(l) 2.48", "H15–H(l) 2.49", "H21–N(l) 2.81"], "structure_Å": "Ir1 0.00 0.00 2.19; C2 -0.50 -2.30 4.36; H3 0.07 -2.06 5.26; H4 -1.56 -2.06 4.37; C5 0.07 -2.87 3.30; H6 -0.50 -3.13 2.40; H7 1.13 -3.14 3.28; C8 1.36 0.22 3.76; H9 0.85 0.59 4.66; H10 1.95 -0.69 3.94; C11 1.72 1.13 2.73; H12 2.63 0.95 2.14; H13 1.51 2.19 2.87; C14 -3.93 -1.22 2.96; H15 -4.98 -0.90 2.97; H16 -3.90 -2.31 2.81; H17 -3.49 -0.98 3.95; C18 -3.17 -0.51 1.86; O19 -1.84 -1.02 1.80; C20 -3.18 1.00 1.97; H21 -4.21 1.36 2.10; C22 -2.33 1.71 2.90; C23 -2.84 3.02 3.46; H24 -3.69 2.83 4.13; H25 -3.18 3.65 2.62; H26 -2.05 3.53 4.02; O27 -1.18 1.34 3.31; Ir(s) -1.36 -0.90 -0.23; Ir(s) 1.29 -0.86 -0.02; Ir(s) -0.03 1.43 -0.07; Ir(s) -3.99 -0.87 -0.11; Ir(s) -2.80 1.52 -0.14; H(l) -5.38 4.71 2.15; H(l) -6.74 -2.48 2.19; N(l) -6.77 0.71 1.14"}}, "notes": ["On the clean face, the reactants are still whole on both sides of the saddle, so it only changes how they're bound.", "The two faces' tops are bound in unlike ways, so their difference includes a change of path.", "In RPBE the reactant lies above the free molecule at this structure, so barriers and rates from that state mean little there."], "doubts": ["The barrier to getting through the layer from the gas has no estimate here, and may be what limits this step.", "Some of these results are doubtful; see the notes after them."], "notes_on_the_results": {"doubts": ["On PET-MAD 23 of 112 starts of Ir(C2H4)2(acac)* on the clean face broke up, so it may split as it lands. Its state is only the lowest that stayed whole."]}, "run_times": ["a search for a fragment's layers with the learned potential PET-MAD (200 atoms): 5,851 s on 16 vCPUs (AMD EPYC).", "anneals by molecular dynamics, and relaxations with a learned potential, and not DFT (168 atoms): 184 s on one shared H100.", "relaxations with a learned potential, and not DFT (168 atoms): 2 s on one shared H100.", "rev-vdW-DF2 relaxation of a slab in our DFT code, 5 runs (168 atoms): 226 to 295 s each on 16 vCPUs (AMD EPYC, Intel Xeon).", "a run of our DFT code that needed more memory, 3 runs (168 to 195 atoms): 270 to 315 s each on 16 vCPUs (AMD EPYC).", "rev-vdW-DF2 single point on a slab in our DFT code, with a search for lower electronic states, 3 runs (168 to 195 atoms): 961 to 1,170 s each on 32 vCPUs (AMD EPYC).", "a search for a fragment's poses with the learned potential PET-MAD (177 atoms): 3,212 s on 16 vCPUs (AMD EPYC).", "a search for a step's saddles with the learned potential PET-MAD, 2 runs (177 to 195 atoms): 5,527 to 6,147 s each on 16 vCPUs (AMD EPYC, Intel Xeon).", "a search for a fragment's poses among spectators with the learned potential PET-MAD (195 atoms): 2,622 s on 16 vCPUs (Intel Xeon).", "rev-vdW-DF2 search for a saddle and its ends in our DFT code, with the learned potential PET-MAD choosing the steps (195 atoms): 4,178 s on 16 vCPUs (Intel Xeon).", "r²SCAN+rVV10 single point on a slab in our DFT code, with a search for lower electronic states, 2 runs (168 to 195 atoms): 834 to 940 s each on 16 vCPUs (AMD EPYC, Intel Xeon).", "optB88-vdW single point on a slab in our DFT code, with a search for lower electronic states, 2 runs (168 to 195 atoms): 272 to 304 s each on 16 vCPUs (AMD EPYC).", "RPBE single point on a slab in our DFT code, with a search for lower electronic states, 2 runs (168 to 195 atoms): 168 to 189 s each on 16 vCPUs (AMD EPYC).", "rev-vdW-DF2 single point on a slab in our DFT code, with a search for lower electronic states (168 atoms): 190 s on 16 vCPUs (Intel Xeon).", "rev-vdW-DF2 force constants of an adsorbate by finite differences in our DFT code, 5 runs (195 atoms): 1,656 to 3,340 s each on 16 vCPUs (AMD EPYC, Intel Xeon)."]}